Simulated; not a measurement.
{"formula": "K4NpPu3O12", "space_group": "C2/m", "property": "magnetic ground state among collinear orders", "method": {"name": "r²SCAN", "program": "dft", "known_error": "On compounds of Ce, Yb and the actinides in our tests, it told rightly whether a magnet has a net moment or is an antiferromagnet in 29 of 41, and gave moments to 30 of 43 that have no magnetic order."}, "notes": ["The moments are spins alone, and a site's is that within a sphere whose radius is about 0.4 of its atom's shortest bond.", "A label such as Pu2 counts that element's sites, in the structure's order.", "The values with spin–orbit coupling rest on a further run, with no atom moved and the spins started along c. All the others leave it out. A small change in an actinide's spin doesn't show that the coupling matters little.", "A partly filled 5f shell has several states in r²SCAN, and a calculation can end in one that is up to 0.1 eV per atom above the lowest, with another gap and another ranking of the magnetic orders. An order of the 5f electrons can distort a crystal far more here than it really does: in our tests it strained a cubic one by 3.5%.", "The moments on neptunium and plutonium are the spins alone, without the orbital moment, which opposes the spin and is usually as large or larger. The real moments on neptunium and plutonium, and their order, may be quite different, or they may vanish.", "r²SCAN puts the filled 5f levels of neptunium and plutonium too high and the empty ones too low, so the real gap may be much wider than r²SCAN's, as it was by 1.5 to 2 eV in our tests of three dioxides.", "With spin–orbit coupling a gap in r²SCAN is usually too narrow, so it needn't be nearer the real one than the gap without."], "caution": "Some of these results are doubtful; see the notes after them.", "values": {"magnetic_order": "ferrimagnetic", "kind_of_order_is_decided_in_this_method": true, "net_moment_μB_per_formula_unit": 9.0, "magnetisation_T": 0.34, "site_moments_μB": {"Np": -0.96, "Pu2": 2.8, "Pu1": 3.43, "O3": -0.09, "O1": -0.08}, "with_spin_orbit": {"sizes_of_spin_moments_μB": {"Np": 0.88, "Pu": {"from": 2.6, "to": 3.24}}, "net_spin_moment_μB_per_formula_unit": 8.53}, "without_it_on_the_same_k_points": {"sizes_of_spin_moments_μB": {"Np": 0.96, "Pu": {"from": 2.8, "to": 3.43}}, "net_spin_moment_μB_per_formula_unit": 9.0}, "list_of_orders_from_another_structure_or_filling": [{"order": "the ground state's order (spins opposed in all of the Np–Pu1 pairs at 4.27 Å, none of the Pu2–Pu2 pairs at 4.27 Å and all of the Np–Pu2 pairs at 4.27 Å)", "energy_meV_per_magnetic_atom": -7.7}, {"order": "spins opposed in none of the Np–Pu1 pairs at 4.27 Å, all of the Pu2–Pu2 pairs at 4.27 Å and all of the Np–Pu2 pairs at 4.27 Å", "energy_meV_per_magnetic_atom": -5.2}, {"order": "parallel spins", "energy_meV_per_magnetic_atom": 0}, {"order": "spins opposed in all of the Np–Pu1 pairs at 4.27 Å, all of the Pu2–Pu2 pairs at 4.27 Å and all of the Np–Pu2 pairs at 4.27 Å", "energy_meV_per_magnetic_atom": 15.6}]}, "structure": {"cell": {"a": 8.534, "b": 12.081, "c": 7.392, "beta": 125.12}, "sites": [["K", "2a", 0, 0, 0], ["K", "2b", 0, 0.5, 0], ["K", "4f", 0.25, 0.25, 0.5], ["Np", "2c", 0, 0, 0.5], ["Pu", "2d", 0, 0.5, 0.5], ["Pu", "4e", 0.25, 0.25, 0], ["O", "4g", 0, 0.2425, 0], ["O", "4i", 0.2324, 0, 0.4826], ["O", "8j", 0.1214, 0.3715, 0.7579], ["O", "8j", 0.1285, 0.121, 0.7411]], "relaxed_in": "r²SCAN", "starting_structure": "a calculated one from the Alexandria database"}, "ground_state": {"method": "r²SCAN", "program": "dft", "energy_above_hull_meV_per_atom": 32}, "notes_on_the_results": {"notes": ["By their coarse meshes of k-points, the list's energies can be several meV off.", "The runs in the list of orders had another structure, spin state or filling of the orbitals than the ground state, so their energies don't measure the coupling of its spins.", "The crystal's relaxation began in space group Im-3m with 20 atoms in the primitive cell, and didn't keep that symmetry.", "Spins are opposed in all of the Np–Pu1 pairs at 4.27 Å and in none of the Pu2–Pu2 pairs at 4.27 Å. The pairs that O bridges at over 140° are Np–O–Pu at 4.27 Å (174 to 176°), all opposed; and Pu–O–Pu at 4.27 Å (175 to 177°), all parallel.", "This is the lowest state found from 28 collinear starts. The list's distances and energies, per Np or Pu atom, are from rougher runs with fewer k-points, on one structure close to the final one. With the two compared states relaxed and with the full k-points, this state lies 9.8 meV per Np or Pu atom below parallel spins. The list leaves out further states, from +6.0 up.", "The starting structure's symmetry leaves electrons in a partly filled degenerate level, so strains that split it were tried too, and led to this state.", "Parallel spins gain 135 meV per Np or Pu atom on leaving the crystal's symmetry, under which the electrons share a degenerate level's orbitals equally. That comes from filling some of those orbitals rather than others, together with the distortion, and mostly from the filling if the atoms hardly move. The comparison of the orders allows for it.", "Spin–orbit coupling, which the search of orders leaves out, splits an f shell's levels by itself, so the real crystal may gain nothing by distorting."]}}